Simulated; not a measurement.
{"formula": "Au4In3Ga4", "space_group": "Immm", "property": "relaxed structure and formation energy", "method": {"name": "r²SCAN", "program": "dft", "known_error": "On alloys and other crystals with few anions or none in our tests, it missed measured formation enthalpies by 0.05 eV per atom and volumes by 1.5% on average. Its competing phases and elements may have used any of our builds. Put on one zero, their energies agreed within 0.13 meV per atom in nine of ten, but about one magnetic run in fifty ended in another state."}, "notes": ["A learned potential took the relaxation's first steps, and DFT finished it. No distortion of lower symmetry was looked for, except any that an order of spins or orbitals brings, so the crystal may be unstable against one.", "The values with spin–orbit coupling rest on a further run, with no atom moved. All the others leave it out.", "The hull is built from a list of measured and predicted phases of these elements, in the same method. Most of those were relaxed by a learned potential and then loosely by DFT, which in a few left the potential's cell as it was.", "In our tests the cohesive energies of 22 transition metals missed by 0.4 eV per atom on average, and a compound carries its elements' errors in proportion.", "The states at the Fermi level are averaged over about 0.1 eV.", "A label such as Au1 counts that element's sites, in the structure's order.", "The formation energy is relative to fcc Au, tetragonal In and α-Ga.", "Our list of phases has no other structure of this formula, so none was compared."], "values": {"formation_energy_eV_per_atom": -0.168, "energy_above_hull_meV_per_atom": 99, "cohesive_energy_eV_per_atom": 3.1, "band_gap_eV": 0.0, "states_at_fermi_level_per_eV_per_atom": 0.34, "unenhanced_sommerfeld_coefficient_mJ_per_K2_per_mol_of_atoms": 0.79, "density_g_per_cm3": 10.62, "volume_Å3_per_atom": 20.06, "magnetic_order": "none", "formation_energy_with_spin_orbit_eV_per_atom": -0.178, "band_gap_with_spin_orbit_eV": 0.0, "states_at_fermi_level_with_spin_orbit_per_eV_per_atom": 0.33, "dimensions_of_bonding": 3, "is_polar": false, "nearest_neighbours_Å": {"Au–Ga": 2.59, "Au–In": 2.85, "In–In": 3.02}, "neighbours": {"Au1": "2 Ga at 2.59 Å and 6 In (2 at 2.85 and 4 at 3.08 Å)", "Au2": "6 Ga (4 at 2.64 and 2 at 2.75 Å) and 3 In (2 at 3.04 and 1 at 3.35 Å)", "In1": "6 Au (4 at 2.85 and 2 at 3.35 Å)", "In2": "1 In at 3.02 Å, 6 Au (2 at 3.04 and 4 at 3.08 Å) and 4 Ga at 3.20 Å", "Ga": "4 Au (1 at 2.59, 2 at 2.64 and 1 at 2.75 Å), 2 Ga at 2.93 Å and 2 In at 3.20 Å"}, "shortest_distances_of_other_pairs_Å": {"Au–Au": 3.72}, "lowest_mixture_of_other_formulas": [{"formula": "Au2InGa2", "space_group": "P6_3/mmc", "share_of_atoms": 0.455, "formation_energy_eV_per_atom": -0.266, "structure_is_from": "the Materials Project"}, {"formula": "AuGa2", "space_group": "Fm-3m", "share_of_atoms": 0.273, "formation_energy_eV_per_atom": -0.225, "structure_is_from": "the Materials Project"}, {"formula": "AuIn2", "space_group": "Fm-3m", "share_of_atoms": 0.273, "formation_energy_eV_per_atom": -0.312, "structure_is_from": "the Materials Project"}], "energy_above_that_mixture_meV_per_atom": 99}, "structure": {"cell": {"a": 3.722, "b": 8.165, "c": 14.52}, "sites": [["Au", "4g", 0, 0.2362, 0], ["Au", "4i", 0, 0, 0.2695], ["In", "2c", 0.5, 0.5, 0], ["In", "4j", 0.5, 0, 0.1042], ["Ga", "8l", 0, 0.2927, 0.1758]], "relaxed_in": "r²SCAN", "before_relaxation": {"source": "a calculated one from the Alexandria database", "space_group": "Immm", "cell": {"a": 3.834, "b": 8.21, "c": 14.64}, "sites": [["Au", "4g", 0, 0.2302, 0], ["Au", "4i", 0, 0, 0.2724], ["In", "2c", 0.5, 0.5, 0], ["In", "4j", 0.5, 0, 0.1069], ["Ga", "8l", 0, 0.2946, 0.1754]]}}, "notes_on_the_results": {"notes": ["No lower state came from starting with parallel spins."]}, "run_times": {"relaxation_and_ground_state": ["The learned potential PET-MAD, first guess at the structure, which DFT may not use (11 atoms): 19 s on 4 vCPUs (AMD EPYC).", "r²SCAN single point, 4 runs (11 atoms): from 12 s (160 k-points, light settings) to 25 s (160 k-points, spin-polarised, light settings) on 4 vCPUs (Intel Xeon), summing to 78 s.", "r²SCAN single point (11 atoms, 480 k-points): 15 s on 16 vCPUs (Intel Xeon).", "r²SCAN relaxation, 2 runs (11 atoms): 19 s (192 k-points, 8 steps) and 31 s (480 k-points, 5 steps) on 16 vCPUs (Intel Xeon).", "r²SCAN single point with band energies (11 atoms, 225 k-points, bands at 205 k-points): 12 s on 16 vCPUs (AMD EPYC).", "r²SCAN single point with density of states (11 atoms, 80 k-points, 640-point k-mesh for the density of states): 14 s on 16 vCPUs (Intel Xeon).", "r²SCAN+SOC single point with density of states (11 atoms, 80 k-points, 640-point k-mesh for the density of states): 37 s on 16 vCPUs (Intel Xeon).", "Together these used 41 vCPU-minutes."]}}